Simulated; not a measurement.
{"formula": "Ca5Au4", "space_group": "P2_1/c", "property": "Mössbauer parameters", "of": {"nucleus": "197Au"}, "method": {"name": "r²SCAN", "program": "dft", "known_error": "Those of linear gold(I) were 11 to 38% too small, and those of square-planar gold(III) up to 1.9 mm/s off, most of all where the measured one is near zero."}, "notes": ["Spin–orbit coupling is left out, which can move the gradients at and beside Au. In our tests it moved some heavy elements' by next to nothing, and Bi's in Bi₂Se₃ by over half.", "Where the asymmetry is near 1, the signs and Vzz's axis say little.", "The line was fitted to shifts from −1.47 to +2.45 mm/s, so one outside that range may be further off."], "structure": {"cell": {"a": 8.04, "b": 8.04, "c": 7.722, "beta": 109.2}, "sites": [["Ca", "2a", 0, 0, 0], ["Ca", "4e", 0.2564, 0.1712, 0.7523], ["Ca", "4e", 0.3074, 0.6784, 0.9302], ["Au", "4e", 0.0131, 0.631, 0.1288], ["Au", "4e", 0.4183, 0.0321, 0.1425]], "relaxed_in": "r²SCAN", "starting_structure": "a measured one from the Crystallography Open Database"}, "values": {"sites": {"Au1": {"isomer_shift_mm_per_s": null, "quadrupole_splitting_mm_per_s": -1.57, "Vzz_1e21_V_per_m2": -13.0, "asymmetry": 0.95, "Vzz_axis": "towards a neighbouring Au"}, "Au2": {"isomer_shift_mm_per_s": null, "quadrupole_splitting_mm_per_s": 1.53, "Vzz_1e21_V_per_m2": 13.3, "asymmetry": 0.73, "Vzz_axis": "at 80° to its shortest bond (to Au)"}}}, "ground_state": {"method": "r²SCAN", "program": "dft", "energy_above_hull_meV_per_atom": 0, "magnetic_order": "none"}, "notes_on_the_results": {"notes": ["The parameters are for atoms at rest. Velocities are for the γ ray of 77.3 keV. The splitting has the sign of eQVzz, for the ground level's tabulated quadrupole moment Q of +547 mb (Stone, IAEA, INDC(NDS)-0833, 2021). A site's number counts its element's sites in the structure's order.", "At Au1 the isomer shift comes out as +7.08 mm/s.", "At Au2 the isomer shift comes out as +6.83 mm/s.", "By Löwdin's projections in the DFT code, Au1's d orbitals hold 9.70 electrons, and dxy + dx²−y² − (dxz + dyz)/2 − dz² is 0.00, with z along the axis of Vzz; Au2's d orbitals hold 9.71 electrons, and dxy + dx²−y² − (dxz + dyz)/2 − dz² is +0.01, with z along the axis of Vzz. These counts move charge from anions to cations, so they compare only between sites with like neighbours, and to about 0.03 electron. A positive imbalance makes Vzz more positive, but uneven p orbitals, which aren't counted, often outweigh it.", "The isomer shift is against a source in Pt, from the density at the nucleus by a straight line that is fitted to the measured shifts of 12 sites. It misses those by nearly a fifth of their range, so the shift isn't given as a value."]}, "run_times": {"this_property": ["r²SCAN single point with electric field gradients (18 atoms, 392 k-points): 41 s on 16 vCPUs (Intel Xeon).", "r²SCAN single point with electric field gradients on a coarser k-mesh as a check (18 atoms, 180 k-points): 3.6 min on 4 vCPUs (Intel Xeon).", "r²SCAN single point (18 atoms, 180 k-points): 27 s on 16 vCPUs (AMD EPYC).", "Together these used 33 vCPU-minutes."]}}